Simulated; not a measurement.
{"formula": "PrP3O9", "space_group": "C222_1", "property": "surface energy and band edges", "of": {"face": "(1 1 0)", "termination": "PrO, with 2 O at 0.31 Å beneath it as cut"}, "method": {"name": "r²SCAN on a slab, with HSE06 for the band edges that are marked so", "program": "our DFT code", "known_error": "In our tests on ten faces, ionisation energies were on average 0.4 eV off in HSE06 and 0.8 in r²SCAN, and up to 1.1 and 1.7 too low (MgO), and seven faces' affinities 0.3 and 0.4 eV off on average, and up to 0.9 and 1.2; the surface energy is untested."}, "notes": ["The band edges are the crystal's own, and leave out the face's states in the gap.", "The cut breaks 11.5 Pr–O (2.41 to 2.70 Å) bonds per nm², for the two new faces together.", "The band edges leave out the 4f levels of Pr, which may really lie in the gap and set the ionisation energy or the affinity.", "The slab is bare and stoichiometric. A learned potential (PET-OMat) chose its cut and starting positions, from which r²SCAN relaxed it, with its middle held. A reconstruction may have been missed.", "The remaining notes are on the crystal's structure and ground state.", "Pr is calculated as trivalent, with its 4f electrons held in the core, so their moment and levels are left out. Its PAW file is pslibrary's, regenerated with an added f projector that was set by agreement with VASP.", "Pr's filled 4f level can really lie above the anions' bands, and narrow the gap greatly.", "The gap in r²SCAN is usually too narrow, unless a real 4f level lies inside it."], "caution": "Some of these results are doubtful; see the notes after them.", "values": {"surface_energy_J_per_m2": 0.63, "ionisation_energy_eV": 6.9, "electron_affinity_eV": 0.61, "ionisation_energy_hse06_eV": 7.73, "electron_affinity_hse06_eV": 0.26, "gap_at_face_eV": 5.24, "filled_surface_states_above_valence_top_eV": 0.58, "empty_surface_states_below_conduction_bottom_eV": 0.47, "tensile_surface_stress_averaged_over_directions_N_per_m": 0.4, "outer_atoms_move_out_from_slab_middle_A": {"O": 0.01, "Pr": -0.32}}, "structure": {"cell": {"a": 8.601, "b": 11.269, "c": 7.361}, "sites": [["Pr", "4a", 0.1241, 0, 0], ["P", "4a", 0.7482, 0, 0], ["P", "8c", 0.009, 0.3259, 0.5475], ["O", "4b", 0, 0.6233, 0.25], ["O", "8c", 0.0213, 0.1968, 0.9583], ["O", "8c", 0.1387, 0.3914, 0.0421], ["O", "8c", 0.1527, 0.3731, 0.4631], ["O", "8c", 0.1539, 0.0196, 0.3333]], "relaxed_in": "r²SCAN", "starting_structure": "a measured one from the Crystallography Open Database", "slab": {"atoms": 78, "thickness_A": 20.5, "surface_cell": {"a": 7.09, "b": 7.36, "gamma": 90.0}}}, "ground_state": {"method": "r²SCAN", "program": "our DFT code", "energy_above_hull_meV_per_atom": 0, "magnetic_order_without_4f_moments": "none"}, "notes_on_the_results": {"notes": ["The lowest of the face's empty states lies only 1.08 eV under the vacuum level, and so may reach well outside the face.", "The gap is wider than any in our tests, so the band edges may be off by more than in those.", "The remaining notes are on the crystal's structure and ground state.", "Learned potentials relaxed some other structures of this formula and put them higher, and DFT didn't calculate them, so one may still be lower."]}, "run_times": {"this_property": ["The learned potential PET-OMat, first guess at the structure, which DFT may not use (26 atoms): 14 s on 4 vCPUs (Intel Xeon).", "The learned potential PET-OMat, screening and relaxations of candidate slabs, 4 runs: from 7.5 min (at most 200 atoms, 1 face) to 14 min (at most 128 atoms, 12 faces) on 16 vCPUs (AMD EPYC), summing to 39 min.", "Our DFT code, r²SCAN relaxation in a fixed cell, 7 runs (cell with vacuum): from 31 s (52 atoms, 6 k-points, 7 steps) to 5.7 min (156 atoms, 6 k-points, 16 steps) on 16 vCPUs (AMD EPYC), summing to 13 min.", "Our DFT code, r²SCAN single point, 13 runs: from 17 s (52 atoms, 9 k-points, cell with vacuum) to 8.4 min (156 atoms, 32 k-points, cell with vacuum) on 16 vCPUs (AMD EPYC), summing to 18 min.", "Our DFT code, r²SCAN single point, 5 runs: from 18 s (26 atoms, 36 k-points) to 38 s (52 atoms, 4 k-points, cell with vacuum) on 4 vCPUs (AMD EPYC), summing to 2.2 min.", "Our DFT code, r²SCAN single point with band energies, 3 runs (cell with vacuum): from 41 s (78 atoms, 9 k-points, bands at 16 k-points) to 3.7 min (156 atoms, 6 k-points, bands at 17 k-points) on 16 vCPUs (AMD EPYC), summing to 5.3 min.", "Our DFT code, r²SCAN single point with band energies (26 atoms, 3×3×3 k-mesh, bands at 1 k-point): 14 s on 4 vCPUs (AMD EPYC).", "Our DFT code, HSE06 single point with band energies (26 atoms, 3×3×3 k-mesh, bands at 4 k-points): 2.1 min on 16 vCPUs (AMD EPYC).", "Our DFT code, HSE06 single point, 3 runs (cell with vacuum): from 10 min (52 atoms, 4 k-points) to 23 min (104 atoms, 2 k-points) on 16 vCPUs (AMD EPYC), summing to 46 min.", "Together these used 33 vCPU-hours.", "These runs were for 4 cuts of its faces together."]}}